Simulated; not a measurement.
{"formula": "Ca3PdAu3", "space_group": "C2/m", "property": "relaxed structure and formation energy", "method": {"name": "r²SCAN", "program": "dft", "known_error": "On alloys and other crystals with few anions or none in our tests, it missed measured formation enthalpies by 0.05 eV per atom and volumes by 1.5% on average. Its competing phases and elements may have used any of our builds. Put on one zero, their energies agreed within 0.13 meV per atom in nine of ten, but about one magnetic run in fifty ended in another state."}, "notes": ["A learned potential took the relaxation's first steps, and DFT finished it. No distortion of lower symmetry was looked for, except any that an order of spins or orbitals brings, so the crystal may be unstable against one.", "The values with spin–orbit coupling rest on a further run, with no atom moved. All the others leave it out.", "The hull is built from a list of measured and predicted phases of these elements, in the same method. Most of those were relaxed by a learned potential and then loosely by DFT, which in a few left the potential's cell as it was.", "In our tests the cohesive energies of 22 transition metals missed by 0.4 eV per atom on average, and a compound carries its elements' errors in proportion.", "The states at the Fermi level are averaged over about 0.1 eV.", "A label such as Ca1 counts that element's sites, in the structure's order.", "The formation energy is relative to fcc Ca, fcc Pd (ferromagnetic in r²SCAN, unlike the real metal; the moments lower that metal by about 10 meV per Pd atom) and fcc Au.", "Our list of phases has no other structure of this formula, so none was compared."], "structure": {"cell": {"a": 10.882, "b": 4.128, "c": 15.375, "beta": 106.76}, "sites": [["Ca", "4i", 0.0282, 0, 0.389], ["Ca", "4i", 0.1084, 0, 0.9228], ["Ca", "4i", 0.2394, 0, 0.2379], ["Pd", "4i", 0.2785, 0, 0.6252], ["Au", "4i", 0.3664, 0, 0.4606], ["Au", "4i", 0.3866, 0, 0.9231], ["Au", "4i", 0.4865, 0, 0.7727]], "relaxed_in": "r²SCAN", "before_relaxation": {"source": "a calculated one from the Alexandria database", "space_group": "C2/m", "cell": {"a": 10.908, "b": 4.172, "c": 15.527, "beta": 106.42}, "sites": [["Ca", "4i", 0.0275, 0, 0.3889], ["Ca", "4i", 0.1078, 0, 0.9229], ["Ca", "4i", 0.2382, 0, 0.2375], ["Pd", "4i", 0.2787, 0, 0.6268], ["Au", "4i", 0.3652, 0, 0.4613], ["Au", "4i", 0.3855, 0, 0.9235], ["Au", "4i", 0.4885, 0, 0.7733]]}}, "values": {"formation_energy_eV_per_atom": -0.787, "energy_above_hull_meV_per_atom": 26, "cohesive_energy_eV_per_atom": 3.73, "band_gap_eV": 0.0, "states_at_fermi_level_per_eV_per_atom": 0.32, "unenhanced_sommerfeld_coefficient_mJ_per_K2_per_mol_of_atoms": 0.76, "density_g_per_cm3": 8.21, "volume_Å3_per_atom": 23.62, "magnetic_order": "none", "formation_energy_with_spin_orbit_eV_per_atom": -0.786, "band_gap_with_spin_orbit_eV": 0.0, "states_at_fermi_level_with_spin_orbit_per_eV_per_atom": 0.36, "dimensions_of_bonding": 3, "is_polar": false, "nearest_neighbours_Å": {"Pd–Au": 2.7, "Au–Au": 2.81, "Ca–Pd": 2.99, "Ca–Au": 3.03}, "neighbours": {"Ca1": "3 Pd (2 at 3.00 and 1 at 3.28 Å), 7 Au at 3.07 to 3.52 Å and 2 Ca at 3.64 and 3.71 Å", "Ca2": "7 Au at 3.03 to 3.18 Å", "Ca3": "2 Pd at 2.99 Å and 6 Au at 3.03 to 3.30 Å", "Pd": "4 Au (3 at 2.70 and 1 at 2.95 Å) and 5 Ca (2 at 2.99, 2 at 3.00 and 1 at 3.28 Å)", "Au1": "3 Pd (2 at 2.70 and 1 at 2.95 Å), 1 Au at 2.81 Å and 6 Ca at 3.07 to 3.52 Å", "Au2": "2 Au at 2.83 and 2.88 Å and 7 Ca at 3.03 to 3.21 Å", "Au3": "1 Pd at 2.70 Å, 1 Au at 2.83 Å and 7 Ca at 3.03 to 3.20 Å"}, "lowest_mixture_of_other_formulas": [{"formula": "CaAu", "space_group": "P2_1/m", "share_of_atoms": 0.444, "formation_energy_eV_per_atom": -0.853, "structure_is_by_analogy": true}, {"formula": "Ca2Pd3Au", "space_group": "R-3m", "share_of_atoms": 0.286, "formation_energy_eV_per_atom": -0.747, "structure_is_from": "Alexandria"}, {"formula": "Ca7Au10", "space_group": "Cmce", "share_of_atoms": 0.27, "formation_energy_eV_per_atom": -0.817, "structure_is_by_analogy": true}], "energy_above_that_mixture_meV_per_atom": 26}, "notes_on_the_results": {"notes": ["The relaxed crystal is itself among the listed phases, one from Alexandria.", "No lower state came from starting with parallel spins."]}, "run_times": {"relaxation_and_ground_state": ["The learned potential PET-MAD, first guess at the structure, which DFT may not use (14 atoms): 14 s on 4 vCPUs (Intel Xeon).", "r²SCAN single point, 2 runs (14 atoms): 32 s (36 k-points, spin-polarised) and 36 s (120 k-points, light settings) on 4 vCPUs (Intel Xeon).", "r²SCAN single point, 3 runs (14 atoms): from 10 s to 22 s (both of those: 120 k-points, spin-polarised, light settings) on 16 vCPUs, summing to 46 s.", "r²SCAN relaxation, 2 runs (14 atoms, 4 steps): 18 s (288 k-points) and 40 s (120 k-points) on 16 vCPUs.", "r²SCAN single point with band energies (14 atoms, 144 k-points, bands at 214 k-points): 22 s on 16 vCPUs (AMD EPYC).", "r²SCAN single point with density of states (14 atoms, 98 k-points, 784-point k-mesh for the density of states): 30 s on 16 vCPUs (Intel Xeon).", "r²SCAN+SOC single point with density of states (14 atoms, 98 k-points, 784-point k-mesh for the density of states): 3.9 min on 16 vCPUs (Intel Xeon).", "Together these used 1.8 vCPU-hours."]}}